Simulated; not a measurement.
{"formula": "Cs2VPoSe2", "space_group": "C2/m", "property": "relaxed structure and formation energy", "method": {"name": "r²SCAN+rVV10", "program": "our DFT code", "known_error": "On compounds with a large volume per atom in our tests, it missed measured formation enthalpies by 0.06 eV per atom and volumes by 1.7% on average."}, "notes": ["DFT took every step of the relaxation. No distortion of lower symmetry was looked for, except any that an order of spins or orbitals brings, so the crystal may be unstable against one.", "The values with spin–orbit coupling rest on a further run, with no atom moved and the spins started along c. All the others leave it out. In our tests on six compounds, our DFT code and VASP differed by 0.01 eV per atom on average in the coupling's effect on the formation energy.", "The hull is built from a list of measured and predicted phases of these elements, in the same method. Most of those were relaxed by a learned potential and then loosely by DFT, which in a few left the potential's cell as it was.", "In our tests the cohesive energies of 22 transition metals missed by 0.4 eV per atom on average, and a compound carries its elements' errors in proportion.", "Without spin–orbit coupling, which lowers free atoms of Tl, Pb, Bi and Po, the cohesive energy is too high.", "The density takes Po's mass number as 209.", "A label such as Cs1 counts that element's sites, in the structure's order.", "Our list of phases has no other structure of this formula, so none was compared.", "Nearly all the compounds of Po from which the hull is built are copies of like elements' compounds, so a missing competing phase is likelier than usual.", "Polonium has no stable isotope, so this crystal is radioactive.", "Its gap is called direct or indirect in the zone of the magnetic cell, which is twice as large as the crystal's primitive cell and folds its bands.", "Without a U, the gap in r²SCAN+rVV10 of a compound with moments on an open d shell can be several times too narrow.", "r²SCAN+rVV10 can choose the wrong magnetic order, or give one to a crystal that really has none."], "caution": "Some of these results are doubtful; see the notes after them.", "structure": {"cell": {"a": 14.414, "b": 7.621, "c": 10.514, "beta": 125.01}, "sites": [["Cs", "4i", 0.0732, 0, 0.3535], ["Cs", "4i", 0.269, 0, 0.1553], ["V", "4i", 0.3988, 0, 0.8435], ["Po", "4i", 0.4021, 0, 0.6002], ["Se", "4g", 0, 0.2528, 0], ["Se", "4i", 0.2183, 0, 0.776]], "relaxed_in": "r²SCAN+rVV10", "before_relaxation": {"source": "a guess, made by putting other elements into another crystal's structure, with its cell estimated from like compounds, by learned potentials and a fit to DFT's volumes", "space_group": "C2/m", "cell": {"a": 14.966, "b": 7.736, "c": 10.849, "beta": 126.72}, "sites": [["Cs", "4i", 0.0726, 0, 0.357], ["Cs", "4i", 0.2781, 0, 0.1712], ["V", "4i", 0.3984, 0, 0.846], ["Po", "4i", 0.3969, 0, 0.6125], ["Se", "4g", 0, 0.253, 0], ["Se", "4i", 0.2229, 0, 0.7844]]}}, "values": {"formation_energy_eV_per_atom": -1.089, "energy_above_hull_meV_per_atom": 60, "cohesive_energy_eV_per_atom": 3.48, "band_gap_eV": 0.78, "gap_is_direct": true, "least_direct_gap_eV": 0.78, "density_g_per_cm3": 4.8, "volume_Å3_per_atom": 39.42, "magnetic_order": "antiferromagnetic", "kind_of_order_is_decided_in_this_method": true, "net_moment_μB_per_formula_unit": 0.0, "formation_energy_with_spin_orbit_eV_per_atom": -1.069, "band_gap_with_spin_orbit_eV": 0.75, "dimensions_of_bonding": 3, "is_polar": false, "nearest_neighbours_Å": {"V–Se": 2.27, "V–Po": 2.59, "Cs–Se": 3.6}, "neighbours": {"Cs1": "4 Se (1 at 3.60, 1 at 3.67 and 2 at 3.76 Å) [CsSe₄, with angles of 62, 91, 101 and 147°]", "Cs2": "5 Se (1 at 3.62, 2 at 3.76 and 2 at 3.86 Å)", "V": "3 Se (1 at 2.27 and 2 at 2.37 Å), 1 Po at 2.59 Å and 1 V at 2.88 Å [VSe₃, with angles of 105 and 111°]", "Po": "1 V at 2.59 Å", "Se1": "2 V at 2.37 Å (75° apart) and 4 Cs at 3.76 Å", "Se2": "1 V at 2.27 Å and 5 Cs at 3.60 to 3.86 Å [SeVCs₅ octahedron, uneven bonds, angles 79 to 101°]"}, "shortest_distances_of_other_pairs_Å": {"Cs–Po": 3.83}, "lowest_mixture_of_other_formulas": [{"formula": "Cs3VSe4", "space_group": "Pnma", "share_of_atoms": 0.444, "formation_energy_eV_per_atom": -1.328, "structure_is_from": "Alexandria"}, {"formula": "CsPo", "space_group": "Pbam", "share_of_atoms": 0.333, "formation_energy_eV_per_atom": -0.966, "structure_is_by_analogy": true}, {"formula": "VSe", "space_group": "P6_3/mmc", "share_of_atoms": 0.222, "formation_energy_eV_per_atom": -1.064, "structure_is_from": "the Materials Project"}], "energy_above_that_mixture_meV_per_atom": 60}, "notes_on_the_results": {"notes": ["Through its 3 Se, V shares an edge with 1 V. That count leaves out Cs and Po.", "The formation energy is relative to bcc Cs, bcc V, simple cubic Po and trigonal Se.", "The relaxed crystal is itself among the listed phases, one built by analogy with a form of Cs₂VTeSe₂.", "Spin–orbit coupling changes the gap by at most a third, and on average narrows the direct gaps by under a third of the least one, so the bands are taken not to be inverted by it. Its band edges weren't searched for again with spin–orbit coupling, so its gap with that may be too wide."]}, "run_times": {"relaxation_and_ground_state": ["Our DFT code, r²SCAN+rVV10 single point (12 atoms, 24 k-points, spin-polarised): 2.5 min on 4 vCPUs (Intel Xeon).", "Our DFT code, r²SCAN+rVV10 single point, 22 runs (light settings): from 16 s (12 atoms, 72 k-points) to 2.7 min (24 atoms, 50 k-points, spin-polarised) on 16 vCPUs, summing to 27 min.", "Our DFT code, r²SCAN+rVV10 relaxation, 7 runs: from 90 s (12 atoms, 108 k-points, 2 steps) to 24 min (24 atoms, 24 k-points, spin-polarised, 14 steps) on 16 vCPUs, summing to 67 min.", "Our DFT code, r²SCAN+rVV10 single point with band energies, 3 runs (24 atoms, spin-polarised): from 5.1 min (18 k-points, bands at 12 k-points) to 40 min (54 k-points, bands at 104 k-points) on 16 vCPUs (Intel Xeon), summing to 54 min.", "Our DFT code, r²SCAN+rVV10+SOC single point with band energies (24 atoms, 18 k-points, bands at 12 k-points): 19 min on 16 vCPUs (Intel Xeon).", "Together these used 44 vCPU-hours."]}}